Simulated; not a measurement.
{"material": "amorphous Ga₂Si₂O₇ on InGaAs₂", "family": "amorphous insulators on silicon, germanium and other cubic channels", "design": {"channel": "InGaAs2", "host": "Si", "guest": "Ga", "share": 0.5, "nitrogen": 0}, "what": "one periodic stack of amorphous Ga₂Si₂O₇ and InGaAs₂(001), with two interfaces", "formula": "Ga54In24As40O117Si30", "method": "A stack is periodic, with two abrupt interfaces on InGaAs₂(001), and has no native oxide, interlayer, hydrogen or fixed charge. Both of the channel's faces end in Ga and In. The insulator has just enough extra anions to take the electrons of the faces' cut bonds. The channel is an unstrained, ordered cell of eight atoms, and not a random alloy. The insulator was melted and quenched between the faces by the learned potential PET-MAD, with every mass set to 25 u, under restraints that keep the channel whole, its back bonds free of anions, the anions apart and the film unpolarised. Then r²SCAN relaxed it for up to about eight steps at one k-point, with the channel's inner planes held, and lined up the two sides by the potentials at their atoms. The insulator's edges are medians over 6 cells of the glass alone, which PET-MAD quenched and r²SCAN relaxed. They are from PBE0 with 1/ε∞ of exact exchange, in one snapshot of PET-MAD's zero-point and 300 K vibrations. The channel's edges are HSE06's at r²SCAN's lattice, with the valence edge raised as spin–orbit coupling raises r²SCAN's. The code is our DFT code, but for the channel's lattice and spin–orbit shift and the glass's ε∞, which are VASP's.", "check_against_measurements": {"summary": "This method failed its check, against internal photoemission from one group on 12 channels and photoemission from seven groups on silicon. Between channels, a change in the insulator's conduction edge over the channel's valence edge was 0.68 eV off (root mean square), where 0.5 was allowed and predicting no change gives 0.70. A change of insulator was 0.69 eV off for electrons, against 0.64, and 0.87 for holes, against 0.92. Without silica, both were about twice as far off as predicting no change. Against internal photoemission, the conduction edges of insulators other than silica lay 0.5 eV too low on silicon, on average, and 0.5 eV too high on germanium. Barriers for holes were 0.7 eV too high on average, and Al₂O₃'s and HfO₂'s on silicon 0.9 to 2.3 eV too high. Nine of the alloy channels weren't compared, SiGe among them. The channel's gap, which the barrier for electrons subtracts, is unchecked, as are the density, the permittivity and the bonds.", "properties": {}}, "caveats": ["The potential feels no long-range field, and it sets where the ions near the interface end up, and so the interface's dipole. Melting eight pairs again in r²SCAN moved their mean barriers by up to 0.7 eV, and the standard errors leave that out.", "A stack has a gap if r²SCAN gives it over 0.3 eV at its one k-point. The others are averaged in, and the mean is unsound if they are the majority.", "By our own rule, a cell is partly crystallised if its cations' strongest Bragg peak is over half a perfect crystal's. Glassy ones have 0.15 to 0.4 of it, and some lie between.", "The hybrid's gaps of these glasses can miss those of real films by about 2 eV either way. Silica's is 9.9 eV against a measured 8.9 (Afanas'ev and Stesmans, 2000)."], "this_stack": {"electron_barrier_ev": 2.557, "hole_barrier_ev": 3.76, "r2scan_gap_at_one_k_point_ev": 1.389}, "mean_of_all_stacks": {"electron_barrier_ev": 2.518, "hole_barrier_ev": 3.799, "percent_with_a_gap": 100.0}, "partly_crystallised": false, "strongest_bragg_peak_of_the_cations": 0.165, "mean_atom_of_the_channel_faces": {"bonds_to_insulator_anions": 2.188, "bonds_to_insulator_cations": 0.25, "bonds_along_the_face": 0.0, "share_with_under_four_bonds": 0.0}, "largest_force_left_ev_angstrom": 0.056, "quench_ps": 13.8, "structure_from_learned_potential": {"lattice_angstrom": [[11.782, 0.0, 0.0], [0.0, 11.782, 0.0], [0.0, 0.0, 35.114]], "sites_fractional": [["Ga", 0.985, 0.9708, 0.4031], ["In", 0.2516, 0.2339, 0.4196], ["Ga", 0.9971, 0.4893, 0.4281], ["In", 0.2837, 0.7799, 0.4155], ["Ga", 0.5112, 0.9862, 0.4178], ["In", 0.7724, 0.2688, 0.4195], ["Ga", 0.448, 0.5642, 0.442], ["In", 0.7602, 0.7424, 0.4035], ["As", 0.1175, 0.3732, 0.3828], ["As", 0.3973, 0.123, 0.3786], ["As", 0.1255, 0.8625, 0.3702], ["As", 0.3879, 0.6219, 0.3771], ["As", 0.6104, 0.3822, 0.3846], ["As", 0.8906, 0.1324, 0.3747], ["As", 0.6132, 0.869, 0.3714], ["As", 0.8926, 0.5977, 0.3743], ["Ga", 0.0039, 0.253, 0.3346], ["In", 0.256, 0.0057, 0.3344], ["Ga", 0.9977, 0.739, 0.3339], ["In", 0.2482, 0.4984, 0.3369], ["Ga", 0.5128, 0.2552, 0.3376], ["In", 0.7516, 0.0042, 0.3348], ["Ga", 0.4982, 0.7449, 0.3336], ["In", 0.7394, 0.4871, 0.3356], ["As", 0.1151, 0.125, 0.2936], ["As", 0.385, 0.375, 0.2936], ["As", 0.1151, 0.625, 0.2936], ["As", 0.385, 0.875, 0.2936], ["As", 0.6151, 0.125, 0.2936], ["As", 0.885, 0.375, 0.2936], ["As", 0.6151, 0.625, 0.2936], ["As", 0.885, 0.875, 0.2936], ["Ga", 0.0, 0.0, 0.2516], ["In", 0.25, 0.25, 0.2516], ["Ga", 0.0, 0.5, 0.2516], ["In", 0.25, 0.75, 0.2516], ["Ga", 0.5, 0.0, 0.2516], ["In", 0.75, 0.25, 0.2516], ["Ga", 0.5, 0.5, 0.2516], ["In", 0.75, 0.75, 0.2516], ["As", 0.1151, 0.375, 0.2097], ["As", 0.385, 0.125, 0.2097], ["As", 0.1151, 0.875, 0.2097], ["As", 0.385, 0.625, 0.2097], ["As", 0.6151, 0.375, 0.2097], ["As", 0.885, 0.125, 0.2097], ["As", 0.6151, 0.875, 0.2097], ["As", 0.885, 0.625, 0.2097], ["Ga", 0.0, 0.25, 0.1678], ["In", 0.25, 0.0, 0.1678], ["Ga", 0.0, 0.75, 0.1678], ["In", 0.25, 0.5, 0.1678], ["Ga", 0.5, 0.25, 0.1678], ["In", 0.75, 0.0, 0.1678], ["Ga", 0.5, 0.75, 0.1678], ["In", 0.75, 0.5, 0.1678], ["As", 0.1151, 0.125, 0.1258], ["As", 0.385, 0.375, 0.1258], ["As", 0.1151, 0.625, 0.1258], ["As", 0.385, 0.875, 0.1258], ["As", 0.6151, 0.125, 0.1258], ["As", 0.885, 0.375, 0.1258], ["As", 0.6151, 0.625, 0.1258], ["As", 0.885, 0.875, 0.1258], ["Ga", 0.0056, 0.996, 0.0845], ["In", 0.2539, 0.2447, 0.0827], ["Ga", 0.9985, 0.5014, 0.0863], ["In", 0.2497, 0.7555, 0.0818], ["Ga", 0.4962, 0.0049, 0.0831], ["In", 0.7444, 0.2566, 0.081], ["Ga", 0.497, 0.5073, 0.084], ["In", 0.7559, 0.7435, 0.0862], ["As", 0.1184, 0.385, 0.0446], ["As", 0.3821, 0.1267, 0.0353], ["As", 0.1149, 0.8799, 0.0376], ["As", 0.4074, 0.6496, 0.0395], ["As", 0.6081, 0.3934, 0.0402], ["As", 0.9011, 0.1321, 0.045], ["As", 0.6303, 0.8824, 0.0486], ["As", 0.8863, 0.6196, 0.0442], ["Ga", 0.9834, 0.2823, 0.0045], ["In", 0.2318, 0.0165, 0.9918], ["Ga", 0.9755, 0.7628, 0.0021], ["In", 0.2598, 0.5187, 0.0101], ["Ga", 0.4765, 0.288, 0.9988], ["In", 0.7782, 0.9934, 0.0084], ["Ga", 0.5645, 0.7595, 0.9978], ["In", 0.7525, 0.5111, 0.9964], ["Ga", 0.5796, 0.7647, 0.6], ["O", 0.5674, 0.0816, 0.9089], ["O", 0.0243, 0.2593, 0.7394], ["O", 0.1925, 0.9893, 0.5934], ["Ga", 0.079, 0.6181, 0.9314], ["O", 0.3742, 0.6835, 0.7781], ["O", 0.7694, 0.7357, 0.4643], ["O", 0.5855, 0.8086, 0.5004], ["O", 0.2214, 0.2937, 0.9309], ["O", 0.3956, 0.1469, 0.8165], ["O", 0.7931, 0.7567, 0.7045], ["O", 0.0329, 0.1984, 0.4956], ["Si", 0.6274, 0.5466, 0.5511], ["O", 0.8396, 0.4995, 0.8537], ["O", 0.2514, 0.6809, 0.7108], ["O", 0.6343, 0.5948, 0.7116], ["O", 0.3275, 0.6533, 0.4622], ["Si", 0.6477, 0.6986, 0.4838], ["Ga", 0.8726, 0.4845, 0.5633], ["O", 0.3392, 0.4112, 0.5409], ["O", 0.318, 0.941, 0.6678], ["Ga", 0.7591, 0.1229, 0.7563], ["Ga", 0.1506, 0.0396, 0.7104], ["Ga", 0.1872, 0.9246, 0.6397], ["O", 0.5662, 0.7617, 0.8766], ["O", 0.5556, 0.2632, 0.9557], ["O", 0.7276, 0.4911, 0.5757], ["Si", 0.78, 0.9367, 0.6128], ["Ga", 0.8537, 0.8664, 0.4723], ["O", 0.6864, 0.0287, 0.5962], ["Ga", 0.0861, 0.906, 0.7773], ["O", 0.3993, 0.5214, 0.7284], ["Si", 0.9383, 0.4264, 0.6568], ["Ga", 0.6798, 0.9262, 0.7951], ["Si", 0.2698, 0.7144, 0.4988], ["O", 0.3722, 0.3016, 0.7513], ["Ga", 0.3005, 0.5948, 0.8158], ["O", 0.3752, 0.8137, 0.8433], ["O", 0.6472, 0.0935, 0.7919], ["Si", 0.2503, 0.8169, 0.9243], ["O", 0.646, 0.7545, 0.7795], ["O", 0.0857, 0.1914, 0.8115], ["Si", 0.7125, 0.0807, 0.4792], ["O", 0.2959, 0.4599, 0.7926], ["Ga", 0.0359, 0.3206, 0.59], ["Si", 0.1074, 0.2154, 0.9319], ["Si", 0.0921, 0.9032, 0.4838], ["Si", 0.3152, 0.4267, 0.7478], ["O", 0.7621, 0.9605, 0.7489], ["O", 0.948, 0.6729, 0.9576], ["O", 0.6845, 0.6746, 0.9757], ["O", 0.5511, 0.6391, 0.5729], ["O", 0.1694, 0.4039, 0.5822], ["Ga", 0.587, 0.9558, 0.9382], ["O", 0.9977, 0.2919, 0.9487], ["O", 0.4931, 0.7312, 0.644], ["O", 0.841, 0.3451, 0.9957], ["O", 0.9572, 0.5962, 0.5443], ["Si", 0.1049, 0.2627, 0.8503], ["O", 0.8605, 0.8569, 0.9818], ["Ga", 0.9101, 0.652, 0.7029], ["O", 0.6889, 0.609, 0.5152], ["Si", 0.0094, 0.172, 0.7738], ["O", 0.7326, 0.8743, 0.8413], ["O", 0.8626, 0.6022, 0.7529], ["Ga", 0.9518, 0.0738, 0.6326], ["Si", 0.4726, 0.4764, 0.8756], ["O", 0.4132, 0.8816, 0.4409], ["O", 0.6309, 0.0477, 0.4429], ["O", 0.0381, 0.5582, 0.8877], ["O", 0.1269, 0.7932, 0.6592], ["O", 0.0209, 0.5501, 0.8117], ["O", 0.1909, 0.8498, 0.8836], ["O", 0.231, 0.3137, 0.8512], ["O", 0.8097, 0.9645, 0.6583], ["O", 0.3785, 0.4486, 0.9082], ["O", 0.7868, 0.9776, 0.4962], ["O", 0.6454, 0.2821, 0.6514], ["O", 0.6354, 0.1258, 0.514], ["Si", 0.4345, 0.7326, 0.8744], ["Si", 0.2342, 0.8225, 0.8409], ["O", 0.1182, 0.1236, 0.9653], ["O", 0.794, 0.184, 0.4673], ["Ga", 0.3212, 0.3295, 0.5899], ["O", 0.6673, 0.0668, 0.9701], ["O", 0.5927, 0.5142, 0.8911], ["O", 0.1155, 0.4077, 0.4954], ["O", 0.0799, 0.0303, 0.6638], ["O", 0.3589, 0.3875, 0.9804], ["Si", 0.3666, 0.6526, 0.7316], ["O", 0.2658, 0.2021, 0.6123], ["O", 0.8576, 0.1895, 0.6438], ["Si", 0.4473, 0.3866, 0.5111], ["O", 0.1338, 0.996, 0.5139], ["O", 0.4355, 0.028, 0.4994], ["Si", 0.3743, 0.2018, 0.7182], ["Ga", 0.5822, 0.7132, 0.6859], ["O", 0.1946, 0.6935, 0.8299], ["Ga", 0.016, 0.6518, 0.5025], ["O", 0.5963, 0.8767, 0.6859], ["Si", 0.7674, 0.2519, 0.6715], ["O", 0.5824, 0.6366, 0.4487], ["O", 0.5135, 0.1117, 0.6376], ["O", 0.9458, 0.352, 0.5406], ["O", 0.4222, 0.4342, 0.4687], ["Ga", 0.3624, 0.287, 0.8277], ["O", 0.774, 0.6962, 0.8944], ["O", 0.4325, 0.2626, 0.6823], ["O", 0.0316, 0.6165, 0.4535], ["O", 0.1642, 0.7367, 0.9482], ["O", 0.2852, 0.928, 0.9467], ["Si", 0.1467, 0.7668, 0.7033], ["O", 0.0835, 0.1814, 0.8882], ["O", 0.8293, 0.3757, 0.6786], ["O", 0.4581, 0.7503, 0.7208], ["Ga", 0.723, 0.6653, 0.7462], ["Si", 0.5132, 0.2507, 0.6449], ["O", 0.1978, 0.5087, 0.9522], ["O", 0.437, 0.0932, 0.7348], ["O", 0.2369, 0.1557, 0.469], ["O", 0.5001, 0.9124, 0.6052], ["Si", 0.5513, 0.0424, 0.5999], ["O", 0.3552, 0.7875, 0.5233], ["O", 0.7524, 0.2218, 0.921], ["O", 0.0615, 0.0502, 0.7553], ["O", 0.9879, 0.8169, 0.4975], ["O", 0.5158, 0.926, 0.791], ["Ga", 0.4569, 0.8894, 0.658], ["O", 0.5061, 0.8555, 0.9637], ["Ga", 0.4491, 0.8773, 0.4941], ["O", 0.4535, 0.2506, 0.5092], ["O", 0.2047, 0.4247, 0.722], ["Ga", 0.7987, 0.7504, 0.9468], ["O", 0.1903, 0.8077, 0.474], ["O", 0.9269, 0.3781, 0.4594], ["O", 0.4865, 0.1087, 0.5665], ["O", 0.952, 0.5581, 0.6666], ["O", 0.4602, 0.3325, 0.6118], ["O", 0.4174, 0.5999, 0.8557], ["O", 0.4722, 0.3838, 0.8429], ["Si", 0.6362, 0.1673, 0.9373], ["Si", 0.5015, 0.1268, 0.5212], ["Ga", 0.7446, 0.5364, 0.891], ["O", 0.8803, 0.1554, 0.7852], ["Si", 0.9991, 0.3317, 0.4972], ["O", 0.7398, 0.1855, 0.7105], ["O", 0.0536, 0.3489, 0.661], ["O", 0.0423, 0.7036, 0.7254], ["Si", 0.1834, 0.1233, 0.5872], ["Ga", 0.8394, 0.3281, 0.9424], ["O", 0.0552, 0.9811, 0.449], ["Si", 0.1521, 0.131, 0.5034], ["Ga", 0.7457, 0.9075, 0.7003], ["O", 0.2054, 0.1731, 0.544], ["Si", 0.6974, 0.8061, 0.8782], ["O", 0.8694, 0.8793, 0.42], ["O", 0.0126, 0.3631, 0.8534], ["Si", 0.9771, 0.4966, 0.8516], ["O", 0.7139, 0.8758, 0.9187], ["O", 0.1648, 0.8863, 0.7282], ["O", 0.93, 0.4198, 0.6092], ["O", 0.2018, 0.9161, 0.8103], ["Si", 0.2893, 0.4077, 0.9397], ["O", 0.7262, 0.811, 0.6064], ["O", 0.2353, 0.1755, 0.7081], ["O", 0.363, 0.7372, 0.9132], ["O", 0.5525, 0.4452, 0.5319], ["Ga", 0.9794, 0.6654, 0.7822], ["Ga", 0.4945, 0.7882, 0.7724], ["O", 0.9754, 0.8135, 0.7921], ["Ga", 0.4906, 0.0827, 0.7841], ["O", 0.0502, 0.1673, 0.597], ["Ga", 0.1242, 0.3071, 0.7048], ["Ga", 0.1925, 0.4708, 0.5344], ["O", 0.1826, 0.629, 0.5215], ["O", 0.9045, 0.9699, 0.5967], ["O", 0.792, 0.476, 0.9371]]}, "structure_after_r2scan": {"lattice_angstrom": [[11.782, 0.0, 0.0], [0.0, 11.782, 0.0], [0.0, 0.0, 35.114]], "sites_fractional": [["Ga", 0.9787, 0.9691, 0.4033], ["In", 0.2718, 0.2615, 0.4295], ["Ga", 0.9904, 0.4864, 0.4276], ["In", 0.273, 0.7766, 0.4163], ["Ga", 0.4992, 0.9836, 0.4179], ["In", 0.7705, 0.2728, 0.4232], ["Ga", 0.4272, 0.5527, 0.4418], ["In", 0.7552, 0.7405, 0.4022], ["As", 0.1197, 0.3703, 0.3858], ["As", 0.3914, 0.1314, 0.3819], ["As", 0.121, 0.8628, 0.3703], ["As", 0.3811, 0.6217, 0.3771], ["As", 0.6085, 0.3799, 0.3853], ["As", 0.8844, 0.1336, 0.3772], ["As", 0.6063, 0.8684, 0.372], ["As", 0.8902, 0.5971, 0.3738], ["Ga", 0.0028, 0.2511, 0.3362], ["In", 0.2562, 0.0084, 0.3362], ["Ga", 0.9957, 0.7383, 0.3337], ["In", 0.2434, 0.4945, 0.3374], ["Ga", 0.5114, 0.2539, 0.3385], ["In", 0.7491, 0.0033, 0.3358], ["Ga", 0.4954, 0.7427, 0.3334], ["In", 0.7363, 0.4843, 0.3358], ["As", 0.1151, 0.125, 0.2936], ["As", 0.385, 0.375, 0.2936], ["As", 0.1151, 0.625, 0.2936], ["As", 0.385, 0.875, 0.2936], ["As", 0.6151, 0.125, 0.2936], ["As", 0.885, 0.375, 0.2936], ["As", 0.6151, 0.625, 0.2936], ["As", 0.885, 0.875, 0.2936], ["Ga", 0.0, 0.0, 0.2516], ["In", 0.25, 0.25, 0.2516], ["Ga", 0.0, 0.5, 0.2516], ["In", 0.25, 0.75, 0.2516], ["Ga", 0.5, 0.0, 0.2516], ["In", 0.75, 0.25, 0.2516], ["Ga", 0.5, 0.5, 0.2516], ["In", 0.75, 0.75, 0.2516], ["As", 0.1151, 0.375, 0.2097], ["As", 0.385, 0.125, 0.2097], ["As", 0.1151, 0.875, 0.2097], ["As", 0.385, 0.625, 0.2097], ["As", 0.6151, 0.375, 0.2097], ["As", 0.885, 0.125, 0.2097], ["As", 0.6151, 0.875, 0.2097], ["As", 0.885, 0.625, 0.2097], ["Ga", 0.0, 0.25, 0.1678], ["In", 0.25, 0.0, 0.1678], ["Ga", 0.0, 0.75, 0.1678], ["In", 0.25, 0.5, 0.1678], ["Ga", 0.5, 0.25, 0.1678], ["In", 0.75, 0.0, 0.1678], ["Ga", 0.5, 0.75, 0.1678], ["In", 0.75, 0.5, 0.1678], ["As", 0.1151, 0.125, 0.1258], ["As", 0.385, 0.375, 0.1258], ["As", 0.1151, 0.625, 0.1258], ["As", 0.385, 0.875, 0.1258], ["As", 0.6151, 0.125, 0.1258], ["As", 0.885, 0.375, 0.1258], ["As", 0.6151, 0.625, 0.1258], ["As", 0.885, 0.875, 0.1258], ["Ga", 0.0013, 0.9984, 0.0846], ["In", 0.2509, 0.2475, 0.0826], ["Ga", 0.9951, 0.5044, 0.0859], ["In", 0.2451, 0.7591, 0.0817], ["Ga", 0.4947, 0.0061, 0.083], ["In", 0.7397, 0.2593, 0.0811], ["Ga", 0.4935, 0.5089, 0.0841], ["In", 0.7541, 0.746, 0.0857], ["As", 0.1107, 0.3845, 0.044], ["As", 0.3779, 0.1282, 0.0351], ["As", 0.1041, 0.8792, 0.0381], ["As", 0.3996, 0.6492, 0.0393], ["As", 0.6007, 0.3936, 0.0401], ["As", 0.8926, 0.1317, 0.0447], ["As", 0.6247, 0.882, 0.0478], ["As", 0.884, 0.6219, 0.0429], ["Ga", 0.9717, 0.2836, 0.0048], ["In", 0.2189, 0.0211, 0.9947], ["Ga", 0.9715, 0.7621, 0.9971], ["In", 0.2487, 0.521, 0.0092], ["Ga", 0.4653, 0.2916, 0.9986], ["In", 0.7726, 0.9916, 0.0068], ["Ga", 0.5488, 0.7579, 0.9985], ["In", 0.7434, 0.5138, 0.9967], ["Ga", 0.5468, 0.7648, 0.6003], ["O", 0.5496, 0.0813, 0.9106], ["O", 0.9754, 0.2446, 0.7402], ["O", 0.1502, 0.9853, 0.5962], ["Ga", 0.057, 0.6094, 0.9316], ["O", 0.3299, 0.6832, 0.7798], ["O", 0.7475, 0.7392, 0.4631], ["O", 0.5687, 0.8138, 0.4998], ["O", 0.2048, 0.2887, 0.9311], ["O", 0.3681, 0.1351, 0.8239], ["O", 0.7508, 0.745, 0.7051], ["O", 0.011, 0.1914, 0.4943], ["Si", 0.6011, 0.5482, 0.5486], ["O", 0.8158, 0.5016, 0.8533], ["O", 0.2075, 0.6746, 0.7128], ["O", 0.5929, 0.5818, 0.7109], ["O", 0.3062, 0.6402, 0.4626], ["Si", 0.6275, 0.7011, 0.4838], ["Ga", 0.8427, 0.4782, 0.5616], ["O", 0.3146, 0.3923, 0.5402], ["O", 0.2805, 0.9298, 0.6698], ["Ga", 0.7205, 0.1153, 0.7598], ["Ga", 0.1065, 0.0347, 0.7149], ["Ga", 0.1474, 0.9222, 0.6428], ["O", 0.532, 0.7604, 0.8803], ["O", 0.5463, 0.2652, 0.9562], ["O", 0.6948, 0.474, 0.5708], ["Si", 0.744, 0.9387, 0.617], ["Ga", 0.8382, 0.8665, 0.4714], ["O", 0.6503, 0.0336, 0.6028], ["Ga", 0.0468, 0.8982, 0.782], ["O", 0.3515, 0.5122, 0.7319], ["Si", 0.9004, 0.4227, 0.6564], ["Ga", 0.6421, 0.915, 0.7962], ["Si", 0.2528, 0.7046, 0.4993], ["O", 0.3204, 0.2972, 0.7588], ["Ga", 0.2586, 0.5989, 0.8194], ["O", 0.3385, 0.8168, 0.8479], ["O", 0.6089, 0.0821, 0.7947], ["Si", 0.2213, 0.8129, 0.9293], ["O", 0.6076, 0.7423, 0.7789], ["O", 0.0491, 0.1904, 0.8124], ["Si", 0.6924, 0.0808, 0.482], ["O", 0.24, 0.4683, 0.7954], ["Ga", 0.006, 0.3193, 0.5884], ["Si", 0.09, 0.2116, 0.9324], ["Si", 0.0779, 0.8982, 0.4847], ["Si", 0.2637, 0.4237, 0.7529], ["O", 0.7234, 0.9525, 0.7507], ["O", 0.9237, 0.6629, 0.956], ["O", 0.6703, 0.6751, 0.9768], ["O", 0.5283, 0.6367, 0.5733], ["O", 0.1427, 0.3987, 0.5823], ["Ga", 0.5682, 0.9555, 0.94], ["O", 0.983, 0.2909, 0.9492], ["O", 0.4573, 0.7264, 0.643], ["O", 0.8305, 0.3481, 0.996], ["O", 0.9341, 0.5875, 0.5446], ["Si", 0.0752, 0.2594, 0.8512], ["O", 0.8539, 0.8564, 0.9786], ["Ga", 0.8704, 0.6436, 0.7031], ["O", 0.6733, 0.6183, 0.517], ["Si", 0.9668, 0.1639, 0.7768], ["O", 0.6968, 0.8632, 0.8415], ["O", 0.8237, 0.5905, 0.753], ["Ga", 0.9169, 0.0776, 0.6358], ["Si", 0.4446, 0.4747, 0.8723], ["O", 0.3978, 0.8818, 0.4418], ["O", 0.6142, 0.0407, 0.446], ["O", 0.0185, 0.557, 0.8866], ["O", 0.0836, 0.7924, 0.6622], ["O", 0.9949, 0.5439, 0.8108], ["O", 0.1576, 0.8516, 0.8899], ["O", 0.2013, 0.3092, 0.8504], ["O", 0.7712, 0.9592, 0.6626], ["O", 0.3578, 0.4411, 0.9064], ["O", 0.7918, 0.992, 0.4926], ["O", 0.6032, 0.2776, 0.6576], ["O", 0.6139, 0.091, 0.5198], ["Si", 0.4002, 0.7315, 0.8773], ["Si", 0.1975, 0.8261, 0.8466], ["O", 0.1024, 0.1192, 0.9654], ["O", 0.744, 0.2052, 0.4742], ["Ga", 0.2888, 0.3201, 0.592], ["O", 0.6519, 0.0648, 0.9714], ["O", 0.5676, 0.508, 0.8861], ["O", 0.0959, 0.4005, 0.4953], ["O", 0.0422, 0.0296, 0.6674], ["O", 0.3448, 0.3881, 0.9795], ["Si", 0.3216, 0.6443, 0.7341], ["O", 0.2318, 0.1945, 0.6151], ["O", 0.8174, 0.1859, 0.6488], ["Si", 0.422, 0.3773, 0.5095], ["O", 0.1188, 0.9927, 0.5146], ["O", 0.4045, 0.0229, 0.5052], ["Si", 0.3284, 0.1984, 0.7246], ["Ga", 0.54, 0.7013, 0.686], ["O", 0.157, 0.6983, 0.8355], ["Ga", 0.9962, 0.6492, 0.504], ["O", 0.5542, 0.8665, 0.6887], ["Si", 0.7285, 0.2516, 0.676], ["O", 0.5573, 0.6285, 0.4526], ["O", 0.4696, 0.1098, 0.6422], ["O", 0.9232, 0.3471, 0.5393], ["O", 0.3849, 0.4116, 0.4653], ["Ga", 0.3326, 0.2783, 0.8278], ["O", 0.7422, 0.6904, 0.8951], ["O", 0.3914, 0.2594, 0.6894], ["O", 0.013, 0.6115, 0.4555], ["O", 0.1325, 0.7323, 0.9532], ["O", 0.2656, 0.9194, 0.9518], ["Si", 0.1048, 0.763, 0.7059], ["O", 0.0605, 0.1772, 0.889], ["O", 0.7896, 0.3776, 0.6788], ["O", 0.4174, 0.7351, 0.7212], ["Ga", 0.6821, 0.6496, 0.7459], ["Si", 0.4707, 0.2478, 0.6513], ["O", 0.1804, 0.506, 0.9511], ["O", 0.3895, 0.0892, 0.741], ["O", 0.2243, 0.164, 0.4736], ["O", 0.4655, 0.9141, 0.6069], ["Si", 0.5151, 0.0457, 0.6043], ["O", 0.3421, 0.7748, 0.5234], ["O", 0.7412, 0.2153, 0.9221], ["O", 0.0189, 0.0411, 0.7595], ["O", 0.9711, 0.8138, 0.4981], ["O", 0.4784, 0.9138, 0.7919], ["Ga", 0.4195, 0.8823, 0.6587], ["O", 0.4876, 0.8531, 0.9646], ["Ga", 0.4286, 0.8755, 0.4951], ["O", 0.4538, 0.2453, 0.5091], ["O", 0.1555, 0.4168, 0.7262], ["Ga", 0.7807, 0.7485, 0.9464], ["O", 0.1755, 0.8015, 0.4759], ["O", 0.9105, 0.3716, 0.4577], ["O", 0.4594, 0.1178, 0.5702], ["O", 0.9121, 0.556, 0.665], ["O", 0.4196, 0.331, 0.6184], ["O", 0.3849, 0.6014, 0.8564], ["O", 0.4357, 0.3883, 0.8377], ["Si", 0.6228, 0.1652, 0.9382], ["Si", 0.4817, 0.1178, 0.5247], ["Ga", 0.7187, 0.531, 0.8909], ["O", 0.8398, 0.145, 0.7901], ["Si", 0.9793, 0.3251, 0.4962], ["O", 0.705, 0.1914, 0.7163], ["O", 0.014, 0.3456, 0.6632], ["O", 0.9996, 0.6979, 0.7268], ["Si", 0.1463, 0.1194, 0.5899], ["Ga", 0.8235, 0.3258, 0.9431], ["O", 0.0476, 0.9753, 0.4493], ["Si", 0.1321, 0.1286, 0.5044], ["Ga", 0.7041, 0.896, 0.7027], ["O", 0.1692, 0.1714, 0.5472], ["Si", 0.6652, 0.7999, 0.8799], ["O", 0.8628, 0.8752, 0.4194], ["O", 0.9839, 0.3602, 0.8557], ["Si", 0.9527, 0.4944, 0.8516], ["O", 0.6912, 0.8731, 0.919], ["O", 0.1245, 0.8799, 0.7319], ["O", 0.8968, 0.4134, 0.6086], ["O", 0.1582, 0.918, 0.8161], ["Si", 0.2717, 0.4037, 0.9393], ["O", 0.691, 0.8141, 0.6079], ["O", 0.1918, 0.1707, 0.7128], ["O", 0.3281, 0.7285, 0.9161], ["O", 0.5171, 0.4636, 0.5243], ["Ga", 0.9404, 0.6562, 0.7822], ["Ga", 0.4574, 0.7777, 0.7721], ["O", 0.9357, 0.8033, 0.7939], ["Ga", 0.4526, 0.0703, 0.7886], ["O", 0.0149, 0.1679, 0.6], ["Ga", 0.0771, 0.3004, 0.7077], ["Ga", 0.1712, 0.4636, 0.5347], ["O", 0.1643, 0.6212, 0.5228], ["O", 0.8678, 0.9733, 0.6008], ["O", 0.7677, 0.4703, 0.9364]]}, "definitions": "The barrier for holes is the channel's valence edge less the insulator's, and that for electrons is the insulator's conduction edge less the channel's. By our own rule, the glass's valence edge passes over one filled level for every 20 anions, which in oxides usually puts it 0.2 to 0.7 eV under the highest, and with nitrogen can put it further. Its conduction edge passes over up to as many empty levels that are spread over fewer than ten atoms.", "run_times": ["r²SCAN and HSE06 on the channel's crystal in our DFT code (8 atoms): 279 s on 16 vCPUs (AMD EPYC).", "melt, quench and vibrations of the glass with PET-MAD, 6 runs (121 atoms): 2,472 to 2,570 s each on 4 vCPUs (AMD EPYC).", "r²SCAN relaxation of the glass in our DFT code, 6 runs (121 atoms): 271 to 536 s each on 16 vCPUs (AMD EPYC, Intel Xeon).", "levels of the glass in our DFT code, once with HSE06 and twice with dielectric-dependent PBE0, 6 runs (121 atoms): 306 to 722 s each on 16 vCPUs (AMD EPYC).", "melt and quench of the insulator on the channel with PET-MAD, 10 runs (265 atoms): 557 to 1,673 s each on 16 vCPUs (AMD EPYC, Intel Xeon).", "r²SCAN relaxation of the stack in our DFT code, 10 runs (265 atoms): 270 to 821 s each on 16 vCPUs (AMD EPYC, Intel Xeon)."]}